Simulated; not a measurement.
{"formula": "BaCoOS", "space_group": "Cmcm", "property": "core-level shift in X-ray photoemission", "of": {"line": "Ba 3d", "reference": "barium, in space group 229"}, "method": {"name": "r²SCAN without spin–orbit coupling, with a core electron taken out of one atom in a supercell of 32 atoms, and the valence electrons relaxed (ΔSCF). Our own script subtracts the reference crystal's result", "program": "VASP 6.6.1, with our DFT code and pydefect 0.10.1 for a charged supercell's images", "known_error": "Our only tests on magnets were ten lines of Fe, Co, Ni, NiO, Co₃Sn₂S₂, CuBi₂O₄ and VN (to which r²SCAN gives moments), of which divalent Cu's lay 1.5 eV below the measured one, and the others from 0.7 below to 0.4 above, while in ionic oxides without moments most lines were about 1 eV too high."}, "notes": ["The spins were started in the crystal's antiferromagnetic order. The reference, barium, is calculated with no moments allowed, so any shift includes what the moments themselves do.", "The hole leaves the supercell charged. The screening part includes a correction of +0.38 eV for its periodic images, with the electrons' permittivity of 6.1 to 7.0 that our DFT code gives in PBEsol+U.", "Counted from the valence band's top, as the known error's measurements of such crystals are too, a shift tells as much of that top as of the atom's charge. Counted from the Fermi level, as most spectra are, the line would lie higher by up to that top's real distance from the conduction band. The top is r²SCAN's, whose error differs between kinds of state, so a small shift between two crystals with unlike tops may be the functional's.", "A positive shift is a higher binding energy than the reference's. The initial-state part is from the level's depth in the ground state, and the screening part is positive where the hole is screened less well than in the reference. Satellites, vibrations and surfaces are left out.", "The level's depth is from the crystal's own cell, and the screening part from two runs of the supercell with the same settings, with the hole and without. There the hole's atom is a species of its own, and the others may have softer PAW files.", "The reference was calculated at its measured structure.", "The remaining notes are on the crystal's structure and ground state.", "r²SCAN can choose the wrong magnetic order, or give one to a crystal that really has none.", "r²SCAN puts the magnetic metals Cr, Fe and Co too low in energy beside many of their compounds, so this crystal's energy above the hull may be too high."], "caution": "The crystal's structure or ground state is in some doubt; see the notes after the results.", "values": {"binding_energy_from_the_valence_band_top_eV": 779.7, "binding_energy_shift_eV": -0.8, "initial_state_part_eV": -2.22, "screening_part_eV": 1.42, "counted_from": "the valence band's top", "reference_counted_from": "the Fermi level"}, "structure": {"cell": {"a": 3.961, "b": 12.708, "c": 6.089}, "sites": [["Ba", "4c", 0, 0.386, 0.25], ["Co", "4c", 0, 0.0939, 0.25], ["O", "4a", 0, 0, 0], ["S", "4c", 0, 0.6874, 0.25]], "relaxed_in": "r²SCAN", "starting_structure": "a calculated one from the Materials Project"}, "ground_state": {"method": "r²SCAN", "program": "our DFT code", "energy_above_hull_meV_per_atom": 15, "magnetic_order": "antiferromagnetic"}, "notes_on_the_results": {"notes": ["The remaining notes are on the crystal's structure and ground state.", "Without a U, the gap in r²SCAN of a compound with moments on an open d shell can be several times too narrow."]}, "run_times": {"this_property": ["Our DFT code, PBEsol+U DFPT permittivity and Born charges with their ground state (16 atoms, 60 k-points, further k-points of its own for the field's response, spin-polarised): 60 s on 16 vCPUs (Intel Xeon).", "pydefect, image-charge correction: 2 s on 4 vCPUs (AMD EPYC).", "Its runs, timed or not, include those on its reference."]}}